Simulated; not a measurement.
{"formula": "BiFe2Cl8", "space_group": "C2/m", "property": "relaxed structure and formation energy", "method": {"name": "r²SCAN+U+rVV10 (U = 2.5 eV on Fe)", "program": "dft", "known_error": "On oxides and halides with a U in our tests, it missed measured formation enthalpies by 0.03 eV per atom and volumes by 2% on average. Its competing phases and elements may have used any of our builds. Put on one zero, their energies agreed within 0.13 meV per atom in nine of ten, but about one magnetic run in fifty ended in another state."}, "notes": ["The values with spin–orbit coupling rest on a further run, with no atom moved and the spins started along c. All the others leave it out. In our tests on four compounds of Pb, formation energies lay 0.12 eV per atom below measured enthalpies on average without the coupling, and 0.03 below with it.", "The hull is built from a list of measured and predicted phases of these elements, in the same method. Most of those were relaxed by a learned potential and then loosely by DFT, which in a few left the potential's cell as it was.", "The energies of the metals with a U, and of O₂, F₂ and Cl₂, each have a shift that is fitted to measured formation enthalpies.", "A label such as Cl1 counts that element's sites, in the structure's order.", "The formation energy is relative to rhombohedral Bi, Fe's fitted energy and Cl₂'s fitted energy.", "Our list of phases has no other structure of this formula, so none was compared.", "Its gap is called direct or indirect in the zone of the magnetic cell, which is twice as large as the crystal's primitive cell and folds its bands.", "In our tests on five chlorides and bromides, the gap in r²SCAN with a U was up to 1.5 eV too narrow.", "r²SCAN+U+rVV10 can choose the wrong magnetic order, or give one to a crystal that really has none."], "caution": "Some of these results are doubtful; see the notes after them.", "values": {"formation_energy_eV_per_atom": -1.013, "energy_above_hull_meV_per_atom": 119, "band_gap_eV": 0.14, "gap_is_direct": false, "least_direct_gap_eV": 0.17, "density_g_per_cm3": 3.34, "volume_Å3_per_atom": 27.35, "magnetic_order": "antiferromagnetic", "kind_of_order_is_decided_in_this_method": true, "net_moment_μB_per_formula_unit": 0.0, "formation_energy_with_spin_orbit_eV_per_atom": -0.974, "band_gap_with_spin_orbit_eV": 0.16, "dimensions_of_bonding": 1, "is_polar": false, "nearest_neighbours_Å": {"Fe–Cl": 2.17, "Bi–Cl": 2.72}, "neighbours": {"Bi": "6 Cl at 2.72 Å [BiCl₆ octahedron, angles 77 to 103°]", "Fe": "4 Cl (1 at 2.17, 1 at 2.29 and 2 at 2.31 Å) [FeCl₄ tetrahedron, angles 95 to 116°]", "Cl1": "1 Fe at 2.29 Å and 1 Bi at 2.72 Å (Fe–Cl–Bi 124°)", "Cl2": "1 Fe at 2.17 Å", "Cl3": "1 Fe at 2.31 Å and 1 Bi at 2.72 Å (Fe–Cl–Bi 92°)"}, "shortest_distances_of_other_pairs_Å": {"Bi–Fe": 3.63}, "lowest_mixture_of_other_formulas": [{"formula": "BiCl3", "space_group": "Cmc2_1", "share_of_atoms": 0.364, "formation_energy_eV_per_atom": -1.146, "structure_is_from": "our own calculations"}, {"formula": "FeCl3", "space_group": "R-3", "share_of_atoms": 0.364, "formation_energy_eV_per_atom": -1.054, "structure_is_from": "the Materials Project"}, {"formula": "FeCl2", "space_group": "C2/m", "share_of_atoms": 0.273, "formation_energy_eV_per_atom": -1.217, "structure_is_from": "the Materials Project"}], "energy_above_that_mixture_meV_per_atom": 119}, "structure": {"cell": {"a": 13.069, "b": 7.358, "c": 6.304, "beta": 96.91}, "sites": [["Bi", "2a", 0, 0, 0], ["Fe", "4i", 0.1917, 0, 0.629], ["Cl", "4i", 0.1812, 0, 0.2637], ["Cl", "4i", 0.3533, 0, 0.7586], ["Cl", "8j", 0.0929, 0.2309, 0.7468]], "relaxed_in": "r²SCAN+U+rVV10 (U = 2.5 eV on Fe)", "before_relaxation": {"source": "a calculated one from the Alexandria database", "space_group": "C2/m", "cell": {"a": 14.091, "b": 8.479, "c": 6.467, "beta": 94.84}, "sites": [["Bi", "2a", 0, 0, 0], ["Fe", "4i", 0.1786, 0, 0.6226], ["Cl", "4i", 0.1634, 0, 0.2699], ["Cl", "4i", 0.3256, 0, 0.7415], ["Cl", "8j", 0.0919, 0.2036, 0.7551]]}}, "notes_on_the_results": {"notes": ["DFT reaches this structure both by itself and after a learned potential has taken the relaxation's first steps. No distortion of lower symmetry was looked for, except any that an order of spins or orbitals brings, so the crystal may be unstable against one.", "Through its 6 Cl, Bi shares edges with 2 Fe, and corners with 2 Fe. Through its 4 Cl, Fe shares an edge with 1 Bi, and a corner with 1 Bi.", "The strongest bonds, judged by their lengths, form chains, and the shortest contact between those is Cl–Cl at 3.56 Å.", "Occupations of the d shells' natural orbitals, out of 1 for each spin, with U = 2.5 eV on Fe: Fe, majority 1.00 × 4, 0.99 and minority 0.62, 0.17, 0.15, 0.13, 0.07.", "The electrons with a U may settle in several states, and this is the lowest that a search found in this cell.", "Spin–orbit coupling changes the gap by at most a third, and on average narrows the direct gaps by under a third of the least one, so the bands are taken not to be inverted by it."]}, "run_times": {"relaxation_and_ground_state": ["The learned potential PET-OMat, first guess at the structure, which DFT may not use (11 atoms): 9 s on 4 vCPUs (AMD EPYC).", "r²SCAN+U+rVV10 single point, 6 runs (11 atoms): from 19 s (96 k-points, light settings) to 25 s (32 k-points, spin-polarised) on 4 vCPUs (Intel Xeon), summing to 2.2 min.", "r²SCAN+U+rVV10 single point, 25 runs (spin-polarised): from 6 s (11 atoms, 96 k-points, light settings) to 94 s (44 atoms, 60 k-points, light settings) on 16 vCPUs, summing to 7.8 min.", "r²SCAN+U+rVV10 search for the lowest filling of the orbitals, 3 runs (9 k-points, spin-polarised, light settings): from 59 s (22 atoms) to 1.8 min (11 atoms) on 4 vCPUs (Intel Xeon), summing to 4.5 min.", "r²SCAN+U+rVV10 relaxation, 7 runs (spin-polarised): from 6 s (11 atoms, 30 k-points, 2 steps) to 1.7 min (22 atoms, 160 k-points, 4 steps) on 16 vCPUs, summing to 3.7 min.", "r²SCAN+U+rVV10 single point (11 atoms, 80 k-points, spin-polarised, light settings): 49 s on 16 vCPUs (Intel Xeon).", "r²SCAN+U+rVV10 single point with band energies, 4 runs (22 atoms, spin-polarised): from 11 s (24 k-points, bands at 10 k-points) to 1.9 min (160 k-points, bands at 86 k-points) on 16 vCPUs, summing to 4.7 min.", "r²SCAN+U+rVV10+SOC single point with band energies, 2 runs (22 atoms, 24 k-points): 44 s (with a search for the band edges over many further k-points) and 46 s (bands at 10 k-points) on 16 vCPUs.", "Together these used 5.4 vCPU-hours."]}}